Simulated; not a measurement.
{"formula": "Ti3W", "space_group": "P2_1/m", "property": "surface energy and work function", "of": {"face": "(0 1 2)", "termination": "Ti3W, with Ti3W at 2.25 Å beneath it as cut"}, "method": {"name": "r²SCAN on a slab", "program": "dft", "known_error": "In our r²SCAN tests, work functions were 0.2 eV too low on average and up to 0.7 (37 faces of 16 crystals), and five elements' mean surface energies within 21% of measurement; compounds' are untested."}, "notes": ["The surface stress is rough: in our test on one face of a metal, it went from 0.8 to 1.9 N/m with the mesh and the thickness.", "The slab is bare and stoichiometric. A learned potential (PET-OMat) chose its cut and starting positions, from which r²SCAN relaxed it. A reconstruction may have been missed, and no other thickness was tried.", "The values leave out spin–orbit coupling."], "values": {"surface_energy_J_per_m2": 2.16, "work_function_eV": 4.39, "tensile_surface_stress_averaged_over_directions_N_per_m": 1.6, "outer_atoms_move_out_from_slab_middle_A": {"Ti": {"least": -0.15, "greatest": -0.04}, "W": -0.13}}, "structure": {"cell": {"a": 6.652, "b": 3.165, "c": 7.103, "beta": 115.94}, "sites": [["Ti", "2e", 0.0213, 0.25, 0.3516], ["Ti", "2e", 0.5862, 0.25, 0.3794], ["Ti", "2e", 0.7994, 0.25, 0.8746], ["W", "2e", 0.3278, 0.25, 0.8862]], "relaxed_in": "r²SCAN", "starting_structure": "a calculated one from the Alexandria database", "slab": {"atoms": 40, "thickness_A": 11.2, "surface_cell": {"a": 6.65, "b": 9.51, "gamma": 109.1}}}, "ground_state": {"method": "r²SCAN", "program": "dft", "energy_above_hull_meV_per_atom": 69, "magnetic_order": "none"}, "notes_on_the_results": {"notes": ["The cut breaks 31.8 Ti–Ti (2.75 to 3.17 Å), 16.7 Ti–W (2.71 to 3.44 Å) and 5.0 W–W (2.67 to 3.17 Å) bonds per nm², for the two new faces together."]}, "run_times": {"this_property": ["The learned potential PET-OMat, first guess at the structure, which DFT may not use (8 atoms): 8 s on 4 vCPUs (Intel Xeon).", "The learned potential PET-OMat, screening and relaxations of candidate slabs, 3 runs (at most 112 atoms): from 29 s (1 face) to 3.5 min (17 faces) on 16 vCPUs (Intel Xeon), summing to 4.5 min.", "r²SCAN relaxation in a fixed cell (16 atoms, 72 k-points, cell with vacuum, 5 steps): 44 s on 4 vCPUs (AMD EPYC 9R45).", "r²SCAN relaxation in a fixed cell, 3 runs (40 atoms, 24 k-points, cell with vacuum): from 63 s (5 steps) to 2.2 min (6 steps) on 16 vCPUs (AMD EPYC), summing to 4.4 min.", "r²SCAN single point, 4 runs: from 18 s (16 atoms, 162 k-points, cell with vacuum) to 80 s (40 atoms, 54 k-points, cell with vacuum) on 16 vCPUs (AMD EPYC), summing to 3.4 min.", "r²SCAN single point, 3 runs: from 51 s (8 atoms, 1,566 k-points) to 3.4 min (40 atoms, 54 k-points, cell with vacuum) on 4 vCPUs (Intel Xeon 6975P-C), summing to 5.5 min.", "Together these used 3.7 vCPU-hours.", "These runs were for 4 cuts of its faces together."]}}